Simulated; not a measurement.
{"formula": "YTaO4", "space_group": "C2/c", "property": "band gap under pressure", "method": {"name": "r²SCAN, from cells of slightly less and more volume with the shape and atoms relaxed, at 0 K", "program": "dft", "known_error": "In our tests of r²SCAN on nine mostly stiff crystals without moments, the gap's dE/d ln V was on average 1.0 eV from the measured one and its dE/dP 7 meV per GPa, though a soft crystal's error per GPa can be many times that."}, "notes": ["The slopes leave out spin–orbit coupling, which can change them.", "The remaining notes are on the crystal's structure and ground state.", "In a wide-gap oxide of Ti, V, Nb, Ta, Mo or W, the gap in r²SCAN is typically 0 to 15% below the measured edge of absorption, by our tests."], "caution": "Some of these results are doubtful; see the notes after them.", "values": {"gap_slope_with_pressure_meV_per_GPa": 1.8, "gap_slope_with_log_volume_eV": -0.29, "least_direct_gap_slope_with_log_volume_eV": 0.55, "hydrostatic_bulk_modulus_GPa": 161}, "structure": {"cell": {"a": 6.991, "b": 10.968, "c": 5.06, "beta": 130.66}, "sites": [["Y", "4e", 0, 0.1315, 0.25], ["Ta", "4e", 0, 0.6019, 0.25], ["O", "8f", 0.1575, 0.2903, 0.6608], ["O", "8f", 0.2426, 0.4685, 0.2117]], "relaxed_in": "r²SCAN", "starting_structure": "a calculated one from the Materials Project"}, "ground_state": {"method": "r²SCAN", "program": "dft", "energy_above_hull_meV_per_atom": 0, "band_gap_eV": 4.66, "band_gap_with_spin_orbit_eV": 4.65, "magnetic_order": "none"}, "notes_on_the_results": {"notes": ["With 2% less and more volume (steps of 0.02 in ln V), and the shape and atoms relaxed, the pressure changes by +3.36 and −3.07 GPa, which is a bulk modulus of 161 GPa. Each 1% of volume changes a by 0.29%, b by 0.46% and c by 0.24%, and the angles too.", "The r²SCAN gap changes by +7 meV when squeezed and by −4 meV when stretched, so dE/d ln V is −0.29 eV and dE/dP is 1.8 meV per GPa.", "The least direct gap changes by −12 meV when squeezed and by +10 meV when stretched, so its dE/d ln V is 0.55 eV and its dE/dP is −3.4 meV per GPa.", "A slope of under 1 eV in the volume is within the method's error, so even its sign is unsure."]}, "run_times": {"this_property": ["r²SCAN relaxation in a fixed cell, 9 runs (12 atoms, 288 k-points): from 5 s (1 step) to 21 s (7 steps) on 16 vCPUs (AMD EPYC), summing to 2.1 min.", "r²SCAN single point with band energies, 3 runs (12 atoms): from 5 s (60 k-points, bands at 46 k-points) to 6 s (75 k-points, bands at 66 k-points) on 4 vCPUs (AMD EPYC), summing to 17 s.", "Together these used 34 vCPU-minutes."]}}